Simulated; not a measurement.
{"formula": "TiNbMn2", "space_group": "Fm-3m", "property": "plasma frequency and Fermi velocity", "method": {"name": "r²SCAN", "program": "The DFT code and BoltzTraP2 26.3.1", "known_error": "In our tests on 28 metals, its plasma frequencies missed the measured ones by 13% in the median and were mostly too high, most of all in the magnets Fe and FeSn, at 1.7 and 2.6 times the measured."}, "notes": ["BoltzTraP2 interpolated the bands from 328 irreducible k-points. The sums over the Fermi surface are at 300 K, without spin–orbit coupling. The plasma frequency is Drude's, unscreened. All electrons are taken to have one mean free path λ, which isn't calculated. Correlations that make electrons heavier are left out.", "These are the figures of the magnetic order that is given, and can change much with that order.", "The remaining notes are on the crystal's structure and ground state.", "r²SCAN can give a metal moments that are too large, or that the real one lacks, and can choose the wrong order."], "values": {"plasma_frequency_eV": 5.52, "rms_fermi_velocity_1e5_m_per_s": 5.87, "resistivity_times_mean_free_path_1e-16_ohm_m2": 10.1, "spin_polarisation_of_current_percent": -27}, "structure": {"cell": {"a": 6.028}, "sites": [["Ti", "4a", 0, 0, 0], ["Nb", "4b", 0.5, 0.5, 0.5], ["Mn", "8c", 0.25, 0.25, 0.25]], "relaxed_in": "r²SCAN", "starting_structure": "a calculated one from the Open Quantum Materials Database"}, "ground_state": {"method": "r²SCAN", "program": "dft", "energy_above_hull_meV_per_atom": 36, "magnetic_order": "ferrimagnetic"}, "notes_on_the_results": {"notes": ["The mean plasma frequency is 3.33 eV for the majority spin and 4.40 eV for the minority spin, which add in squares. In these sums the two spins have 0.13 and 0.33 states per eV and atom, with root-mean-square velocities of 6.58 and 5.56 × 10⁵ m/s. With one relaxation time, the current's spin polarisation is 27%, in favour of the minority spin."]}, "run_times": {"this_property": ["r²SCAN single point with band energies, 5 runs (4 atoms, 16×16×16 k-mesh, spin-polarised): from 16 s (bands at 56 k-points) to 34 s (bands at 320 k-points) on 4 vCPUs, summing to 1.9 min.", "BoltzTraP2, band interpolation and Boltzmann transport, 3 runs (4 atoms, 9 bands): from 11 s (56 irreducible k-points) to 16 s (328 irreducible k-points) on 4 vCPUs (AMD EPYC), summing to 39 s.", "Together these used 10 vCPU-minutes."]}}